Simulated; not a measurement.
{"formula": "MgAg2Ga3", "space_group": "Cmmm", "property": "electric field gradients and quadrupole couplings", "method": {"name": "r²SCAN", "program": "dft", "known_error": "In our tests on 74 crystals, 83 quadrupole couplings of various elements lay typically 10% from the measured ones, and within 25% four times in five, though small ones can be far off."}, "notes": ["The gradients are for atoms at rest. Vzz is the tensor's principal value of largest size. A coupling is the size of eQVzz/h, for the isotope's tabulated quadrupole moment Q (Stone, IAEA, INDC(NDS)-0833, 2021). A site's number counts its element's sites in the structure's order."], "caution": "Some of these results are doubtful; see the notes after them.", "structure": {"cell": {"a": 5.104, "b": 8.97, "c": 4.639}, "sites": [["Mg", "2a", 0, 0, 0], ["Ag", "4i", 0, 0.3346, 0], ["Ga", "2c", 0.5, 0, 0.5], ["Ga", "4j", 0, 0.1763, 0.5]], "relaxed_in": "r²SCAN", "starting_structure": "a calculated one from the Alexandria database"}, "values": {"sites": {"Mg": {"Vzz_1e21_V_per_m2": -0.77, "asymmetry": 0.41, "isotope": "25Mg", "quadrupole_coupling_size_MHz": 3.73, "highest_NQR_line_MHz": 1.08}, "Ag": {"Vzz_1e21_V_per_m2": 4.1, "asymmetry": 0.58}, "Ga1": {"Vzz_1e21_V_per_m2": 5.48, "asymmetry": 0.81, "Vzz_axis": "along a", "isotope": "69Ga", "quadrupole_coupling_size_MHz": 22.6, "highest_NQR_line_MHz": 12.5}, "Ga2": {"Vzz_1e21_V_per_m2": 4.92, "asymmetry": 0.66, "Vzz_axis": "along a", "isotope": "69Ga", "quadrupole_coupling_size_MHz": 20.3, "highest_NQR_line_MHz": 10.9}}}, "ground_state": {"method": "r²SCAN", "program": "dft", "energy_above_hull_meV_per_atom": 109, "magnetic_order": "none"}, "notes_on_the_results": {"notes": ["By Löwdin's projections, Ga1's p orbital along the axis of Vzz holds 0.65 electrons, and the two across it 0.85 each on average; Ga2's p orbital along the axis of Vzz holds 0.65 electrons, and the two across it 0.86 each on average. These counts move charge from anions to cations, so they compare only between sites with like neighbours, and to about 0.03 electron. In our tests such counts followed large changes of a gradient, but not always those of about 10%.", "At Mg and Ag, a coarser mesh of k-points may change the gradient by up to a quarter, or by 0.04 × 10²¹ V/m² where it is small.", "Where the asymmetry is near 1, Vzz's sign and axis say little."]}, "run_times": {"this_property": ["r²SCAN single point with electric field gradients (6 atoms, 3,840 k-points): 16 s on 16 vCPUs (AMD EPYC).", "r²SCAN single point with electric field gradients (6 atoms, 1,760 k-points): 36 s on 4 vCPUs (AMD EPYC).", "r²SCAN single point (6 atoms, 900 k-points): 26 s on 4 vCPUs (Intel Xeon).", "Together these used 8.4 vCPU-minutes."]}}